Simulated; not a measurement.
{"formula": "ZnFe2F6", "space_group": "P4_2/mnm", "property": "magnetic ground state among collinear orders", "method": {"name": "r²SCAN+U (U = 2.5 eV on Fe)", "program": "dft", "known_error": "On oxides and halides with a U in our tests, it told rightly whether a magnet has a net moment or is an antiferromagnet in 158 of 184, missed measured ordered moments by 0.3 μB on average, and gave an order to 10 of 11 that really have none."}, "notes": ["The moments are spins alone, and a site's is that within a sphere whose radius is about 0.4 of its atom's shortest bond.", "In our tests on five chlorides and bromides, the gap in r²SCAN with a U was up to 1.5 eV too narrow. We have tested no fluoride, whose gap may be several eV too narrow."], "caution": "Some of these results are doubtful; see the notes after them.", "structure": {"cell": {"a": 4.701, "c": 9.769}, "sites": [["Zn", "2a", 0, 0, 0], ["Fe", "4e", 0, 0, 0.3336], ["F", "4f", 0.2987, 0.2987, 0], ["F", "8j", 0.3022, 0.3022, 0.3373]], "relaxed_in": "r²SCAN+U (U = 2.5 eV on Fe)", "starting_structure": "a calculated one from the Alexandria database"}, "values": {"magnetic_order": "antiferromagnetic", "kind_of_order_is_decided_in_this_method": true, "net_moment_μB_per_formula_unit": 0.0, "site_moments_μB": {"Fe": [3.46, -3.46]}, "list_of_orders": [{"order": "the ground state's order (spins opposed in all of the Fe–Fe pairs at 3.25 Å and all at 3.70 Å)", "energy_meV_per_magnetic_atom": -8.2}, {"order": "spins opposed in none of the Fe–Fe pairs at 3.25 Å and all at 3.70 Å", "energy_meV_per_magnetic_atom": -8.1}, {"order": "spins opposed in none of the Fe–Fe pairs at 3.25 Å, half at 3.70 Å and none at 6.52 Å", "energy_meV_per_magnetic_atom": -5.2}, {"order": "spins opposed in none of the Fe–Fe pairs at 3.25 Å, half at 3.70 Å and all at 6.52 Å", "energy_meV_per_magnetic_atom": -4.7}, {"order": "parallel spins", "energy_meV_per_magnetic_atom": 0}]}, "ground_state": {"method": "r²SCAN+U", "program": "dft", "energy_above_hull_meV_per_atom": 3}, "notes_on_the_results": {"notes": ["By their coarse meshes of k-points, the list's energies can be several meV off.", "Spins are opposed in all of the Fe–Fe pairs at 3.25 Å and in all at 3.70 Å. The spins form alternating (001) layers, 1.6 to 3.3 Å apart.", "This is the lowest state found from 15 collinear starts. The list's distances and energies, per Fe, are from rougher runs with fewer k-points, on the structure relaxed from parallel spins. With the full k-points, and relaxed only where that promised a gain, this state lies 8.2 meV per Fe below parallel spins. The list leaves out further states, from −4.1 up.", "The electrons with a U may settle in several states, and this is the lowest that a search found in this cell."]}}